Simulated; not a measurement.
{"formula": "K2Co3ScF12", "space_group": "C2/m", "property": "effective masses", "method": {"name": "r²SCAN+U without spin–orbit coupling or phonons, as the bare bands' conductivity masses, averaged over each edge's carriers at 300 K", "program": "The DFT code and BoltzTraP2 26.3.1"}, "notes": ["A carrier's mass is the harmonic mean over directions.", "The distance to the next band is the least at one k-point, among the states within 0.1 eV of the edge.", "The moments are held in their order, which a real crystal may have lost at 300 K. Another order, even of nearly the same energy, can halve or double a heavy mass.", "Values are capped at 50 mₑ. A heavier mass is only rough, and the interpolation's noise can make it far too light.", "These masses can depend strongly on the U, and with the same U two codes differed by a quarter in one of our tests. Real carriers in such a crystal may hop as small polarons, which are left out.", "The remaining notes are on the crystal's structure and ground state.", "In our tests on five chlorides and bromides, the gap in r²SCAN with a U was up to 1.5 eV too narrow. We have tested no fluoride, whose gap may be several eV too narrow.", "r²SCAN+U can choose the wrong magnetic order, or give one to a crystal that really has none.", "With a U, an order of the d orbitals can distort a crystal far more than it really does."], "caution": "Some of these results are doubtful; see the notes after them.", "values": {"electron_mass_mₑ": 26, "electron_masses_by_direction_mₑ": {"along a": 12, "along b": 34, "normal to the ab plane": "over 50"}, "electron_density_of_states_mass_mₑ": 12, "effective_density_of_conduction_states_at_300_K_per_cm3": 1e+21, "distance_to_the_next_conduction_band_of_its_spin_eV": 0.04, "hole_mass_mₑ": 7.8, "hole_masses_by_direction_mₑ": {"along b": 2.6, "at 5° from a": "over 50", "at 5° from the normal to the ab plane": "over 50"}, "hole_density_of_states_mass_mₑ": 11, "effective_density_of_valence_states_at_300_K_per_cm3": 9e+20, "distance_to_the_next_valence_band_of_its_spin_eV": 0.18}, "structure": {"cell": {"a": 12.654, "b": 7.38, "c": 7.507, "beta": 124.65}, "sites": [["K", "4i", 0.3405, 0, 0.6991], ["Co", "2a", 0, 0, 0], ["Co", "4e", 0.25, 0.25, 0], ["Sc", "2c", 0, 0, 0.5], ["F", "4i", 0.0655, 0, 0.308], ["F", "4i", 0.3223, 0, 0.0477], ["F", "8j", 0.1187, 0.1872, 0.065], ["F", "8j", 0.1346, 0.1884, 0.6755]], "relaxed_in": "r²SCAN+U (U = 2.3 eV on Co)", "starting_structure": "a calculated one from the Alexandria database"}, "ground_state": {"method": "r²SCAN+U", "program": "dft", "energy_above_hull_meV_per_atom": 53, "magnetic_order": "antiferromagnetic", "kind_of_order_is_decided_in_this_method": false}, "notes_on_the_results": {"notes": ["Electrons: 11.5 mₑ along a, 34.4 along b and over 100000 normal to the ab plane, with a harmonic mean of 25.8. Their density-of-states mass, with all bands and valleys, is 12.0 mₑ. At the edge's own wavevector, the next band of its spin lies 0.05 eV higher. Among the states within 0.1 eV of the edge, that vertical distance falls to about 0.04 eV.", "Holes: 2.59 mₑ along b, 4900 at 5° from a and over 24000 at 5° from the normal to the ab plane, with a harmonic mean of 7.75. Their density-of-states mass, with all bands and valleys, is 10.9 mₑ. At the edge's own wavevector, the next band of its spin lies 0.30 eV lower. Among the states within 0.1 eV of the edge, that vertical distance falls to about 0.18 eV.", "The gap of these bands, 0.43 eV, is well under HSE06's, 1.34, but HSE06 can overstate the gaps of such compounds, so either may be the nearer.", "The real crystal may be a metal, without these band edges.", "The magnetic cell is twice as large as the crystal's primitive cell. That folds the bands, so the next band can be the same one, brought from another wavevector.", "The remaining notes are on the crystal's structure and ground state.", "The crystal's relaxation began in space group R-3m with 18 atoms in the primitive cell, and didn't keep that symmetry.", "The magnetic order is undecided, since the lowest states are too close to rank with confidence.", "Against the structure on which the magnetic orders were first compared, the lowest one's relaxation shifts atoms by up to 0.13 Å."], "on_the_method": {"known_error": "We have no test on magnets or on bands as narrow as its electrons' and holes', whose masses depend strongly on the functional and the U, and whose real carriers often hop as small polarons."}}, "run_times": {"this_property": ["r²SCAN+U single point with band energies, 5 runs (36 atoms, 192 k-points, spin-polarised): from 96 s (bands at 176 k-points) to 7.9 min (bands at 320 k-points) on 16 vCPUs, summing to 23 min.", "BoltzTraP2, band interpolation and Boltzmann transport (36 atoms, 12 bands, 367 irreducible k-points): 5 s on 4 vCPUs (Intel Xeon).", "Together these used 6.1 vCPU-hours."]}}